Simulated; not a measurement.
{"formula": "KCa2Cd2Sb3", "space_group": "Pnma", "property": "Mössbauer parameters", "of": {"nucleus": "121Sb"}, "method": {"name": "r²SCAN+rVV10", "program": "dft", "known_error": "In our tests its isomer shifts missed 16 measured ones by 0.5 mm/s on average, and its quadrupole couplings missed 83 measured ones of various elements, three of them Sb's, by 10% in the median."}, "notes": ["The parameters are for atoms at rest. Velocities are for the γ ray of 37.13 keV. The coupling is eQVzz, for the ground level's tabulated quadrupole moment Q of −543 mb (Stone, IAEA, INDC(NDS)-0833, 2021). A site's number counts its element's sites in the structure's order.", "The isomer shift is against InSb, from the density at the nucleus by a straight line that is fitted to the measured shifts of 16 sites. In our tests that line put InSb itself at +0.47 mm/s, and not at zero. How well it ranks similar crystals hasn't been tested.", "Spin–orbit coupling is left out, which can move the gradients at and beside Sb. In our tests it moved some heavy elements' by next to nothing, and Bi's in Bi₂Se₃ by over half.", "Where the asymmetry is near 1, the signs and Vzz's axis say little.", "The remaining notes are on the crystal's structure and ground state.", "The ground state's band edges weren't searched for again with spin–orbit coupling, so its gap with that may be too wide. The ground state's two gaps alone don't show whether spin–orbit coupling has inverted the bands.", "With spin–orbit coupling a gap in r²SCAN+rVV10 is usually too narrow, unless the bands are inverted, so it needn't be nearer the real one than the gap without."], "caution": "Some of these results are doubtful; see the notes after them.", "values": {"sites": {"Sb1": {"isomer_shift_mm_per_s": 1.05, "quadrupole_coupling_mm_per_s": 7.18, "Vzz_1e21_V_per_m2": 16.4, "asymmetry": 0.97}, "Sb2": {"isomer_shift_mm_per_s": 0.96, "quadrupole_coupling_mm_per_s": 6.04, "Vzz_1e21_V_per_m2": -13.8, "asymmetry": 0.19, "Vzz_axis": "at 76° to its shortest bond (to Cd)"}, "Sb3": {"isomer_shift_mm_per_s": 1.02, "quadrupole_coupling_mm_per_s": 8.58, "Vzz_1e21_V_per_m2": -19.6, "asymmetry": 0.19, "Vzz_axis": "at 89° to its shortest bond (to Cd)"}}, "mean_isomer_shift_mm_per_s": 1.01}, "structure": {"cell": {"a": 12.309, "b": 4.757, "c": 15.928}, "sites": [["K", "4c", 0.0885, 0.25, 0.0402], ["Ca", "4c", 0.143, 0.25, 0.7767], ["Ca", "4c", 0.3987, 0.25, 0.9223], ["Cd", "4c", 0.1236, 0.25, 0.2798], ["Cd", "4c", 0.2027, 0.25, 0.5729], ["Sb", "4c", 0.2909, 0.25, 0.4072], ["Sb", "4c", 0.3873, 0.25, 0.6888], ["Sb", "4c", 0.418, 0.25, 0.1233]], "relaxed_in": "r²SCAN+rVV10", "starting_structure": "a calculated one from the Materials Project"}, "ground_state": {"method": "r²SCAN+rVV10", "program": "dft", "energy_above_hull_meV_per_atom": 0, "magnetic_order": "none"}, "notes_on_the_results": {"notes": ["At Sb1 the asymmetry is so near 1 that the quadrupole coupling and Vzz have no sign.", "By Löwdin's projections, Sb1's valence shell holds 1.69 s and 4.45 p electrons, of which the p orbital along the axis of Vzz holds 1.41 electrons, and the two across it 1.52 each on average; Sb2's valence shell holds 1.72 s and 4.52 p electrons, of which the p orbital along the axis of Vzz holds 1.57 electrons, and the two across it 1.47 each on average; Sb3's valence shell holds 1.70 s and 4.44 p electrons, of which the p orbital along the axis of Vzz holds 1.56 electrons, and the two across it 1.44 each on average. These counts move charge from anions to cations, so they compare only between sites with like neighbours, and to about 0.03 electron. In our tests an imbalance of under 0.2 electron followed the gradient poorly. In a few test crystals an s electron was worth about −19 mm/s of shift, and a p electron +1.", "The remaining notes are on the crystal's structure and ground state.", "In r²SCAN+rVV10, a gap as narrow as this crystal's is often half the real one, or less."]}, "run_times": {"this_property": ["r²SCAN+rVV10 single point with electric field gradients (32 atoms, 48 k-points): 30 s on 16 vCPUs (AMD EPYC).", "r²SCAN+rVV10 single point (32 atoms, 48 k-points): 58 s on 16 vCPUs (AMD EPYC).", "Together these used 23 vCPU-minutes."]}}